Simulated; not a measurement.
{"material": "Sb(0001) on Ta-ended TaN(0001) (ε-TaN structure)", "family": "metal films on conducting carbides and nitrides", "design": {"metal": "Sb(0001)", "substrate": "epsilon-TaN(0001):Ta"}, "interface": "Sb(0001) on Ta-ended TaN(0001) (ε-TaN structure)", "metal_structure": "α-arsenic", "model": "A clean film on a clean face, at 0 K. It is strained to a common cell with at least six of its atoms to a layer, and never to a smaller one or a multiple of that, even where the two lattices match, so it usually meets the face at many different sites. The work of adhesion is the work to part them, or twice the metal's surface energy if that is less. The contact angle follows from it by the Young–Dupré equation.", "method": "r²SCAN+rVV10 with PAW at 450 eV, in the DFT code. The learned potential PET-MAD searched for the face's reconstruction and the film's placing, and DFT relaxed the lowest that it found, with the ceramic's lower half held and the film's outer layers rigid. There is no dipole correction. Each material's crystal and surface energy, and an insulator's band edges, were calculated once beforehand, and aren't among this design's timed runs.", "check_against_measurements": {"summary": "The work of adhesion was compared with published wetting, mostly read at second hand (Samsonov 1980, Xiao 1996, Nicholas 1998, Frage 2002, and others). Nearly all is of liquid drops, whose works were divided by 0.78, the median ratio of the liquids' measured tensions to the calculated surface energies. Only six pairs on these crystals were scored, too few for a verdict. Changes between Ag, Cu, Co and Ni on TiN were 0.89 J/m² off, against 1.68 for predicting none. The one change of substrate was 2.7 J/m² off, against a single doubtful angle for Co on ZrN, so the least change is supported only for a change of metal. On TiN and TiC, Ag, Cu, Co and Sn came out 0.5 to 1.2 J/m² too high. Pairs that reacted in the laboratory or were disputed were left out, though some are allowed here, such as Co on TiC. The angle was not scored, and the height is unchecked. Those six are all on the rock salt structure. Two that were found later, Cu on Mo₂C and Ag on Ti₂SnC, were missed by 0.1 and 0.2 J/m². The second was calculated to wet fully, so its value is just twice silver's surface energy. The other structures are unchecked, as are films of Sb, Bi and compounds.", "properties": {"work of adhesion": {"bar": "missed, with an error in a change of 1.30 J/m² where at most 0.45 was allowed, on 4 independent changes where 8 were needed", "least_change_taken_as_resolved": "1.5 J/m²"}}}, "warnings": ["This face's ending names its highest atoms, or an ionic crystal's highest cation, which needn't make up its whole outer plane.", "To fit the cell, the film is strained by over 7% in one direction, far more than a thick film would hold. The work to part is that strained film's, while the metal's surface energy, which sets the contact angle and caps the work of adhesion, is the unstrained one."], "caution": "Some of these results are doubtful; see the notes after them.", "work_of_adhesion_J_per_m2": 0.6, "work_to_part_J_per_m2": 3.21, "work_to_part_before_sides_relax_J_per_m2": 4.4, "work_to_part_by_PET_MAD_J_per_m2": 3.11, "given_back_as_sides_relax_J_per_m2": {"film": 1.15, "ceramic": 0.04}, "contact_angle_degrees": 0, "metal_surface_energy_J_per_m2": 0.3, "ceramic_surface_energy_mean_of_both_faces_J_per_m2": 3.96, "first_layer_above_highest_ceramic_atom_angstrom": 1.85, "first_layer_to_nearest_ceramic_atom": {"Sb–Ta": {"least_angstrom": 2.74, "mean_angstrom": 2.82, "film_atoms": 9, "film_atoms_near_the_least": 9, "near_means_within_angstrom": 0.35}, "Sb–N": {"least_angstrom": 3.25, "mean_angstrom": 3.58, "film_atoms": 9, "film_atoms_near_the_least": 5, "near_means_within_angstrom": 0.35}}, "in_the_top_angstrom_of_a_cell_of_the_bare_face": "2 Ta", "area_angstrom2": 139.9, "film_principal_strains": [0.0589, -0.0949], "angle_as_laid_between_film_shortest_in_plane_bond_and_face_shortest_repeat_degrees": 13.9, "k_mesh": [3, 2, 1], "crystals": ["TaN is indexed in P-62m, with a = 5.189 Å, c = 2.904 Å, as DFT relaxed it. It started from the Crystallography Open Database's entry 2106407, which PET-MAD relaxed first.", "Sb is indexed in R-3m, with a = 4.328 Å, c = 11.344 Å, as DFT relaxed it. It started from the Crystallography Open Database's entry 9009655, which PET-MAD relaxed first."], "structure_relaxed_by_PET_MAD": {"cell_angstrom": [[-10.378, 0.0, 0.0], [2.594, -13.481, 0.0], [0.0, 0.0, 30.161]], "elements": ["Ta", "Ta", "Ta", "Ta", "Ta", "Ta", "N", "N", "N", "N", "N", "N", "N", "N", "N", "N", "N", "N", "N", "N", "N", "N", "N", "N", "Ta", "Ta", "Ta", "Ta", "Ta", "Ta", "Ta", "Ta", "Ta", "Ta", "Ta", "Ta", "Ta", "Ta", "Ta", "Ta", "Ta", "Ta", "N", "N", "N", "N", "N", "N", "N", "N", "N", "N", "N", "N", "N", "N", "N", "N", "N", "N", "Ta", "Ta", "Ta", "Ta", "Ta", "Ta", "Ta", "Ta", "Ta", "Ta", "Ta", "Ta", "Ta", "Ta", "Ta", "Ta", "Ta", "Ta", "N", "N", "N", "N", "N", "N", "N", "N", "N", "N", "N", "N", "N", "N", "N", "N", "N", "N", "Ta", "Ta", "Ta", "Ta", "Ta", "Ta", "Ta", "Ta", "Ta", "Ta", "Ta", "Ta", "Sb", "Sb", "Sb", "Sb", "Sb", "Sb", "Sb", "Sb", "Sb", "Sb", "Sb", "Sb", "Sb", "Sb", "Sb", "Sb", "Sb", "Sb", "Sb", "Sb", "Sb", "Sb", "Sb", "Sb", "Sb", "Sb", "Sb", "Sb", "Sb", "Sb", "Sb", "Sb", "Sb", "Sb", "Sb", "Sb", "Sb", "Sb", "Sb", "Sb", "Sb", "Sb", "Sb", "Sb", "Sb", "Sb", "Sb", "Sb", "Sb", "Sb", "Sb", "Sb", "Sb", "Sb"], "positions_angstrom": [[-5.189, -8.988, 5.5], [-7.784, -4.494, 5.5], [-0.0, -8.988, 5.5], [-2.595, -4.494, 5.5], [-5.189, -0.0, 5.5], [-0.0, -0.0, 5.5], [-3.256, -8.988, 5.515], [-5.851, -4.494, 5.515], [-8.445, -8.988, 5.515], [-0.662, -4.494, 5.515], [-3.256, -0.0, 5.515], [-8.445, -0.0, 5.515], [-3.562, -6.168, 5.515], [-6.156, -1.674, 5.515], [-8.75, -6.168, 5.515], [-0.967, -1.674, 5.515], [-0.967, -10.662, 5.515], [-6.156, -10.662, 5.515], [-6.156, -7.314, 5.515], [-8.75, -2.82, 5.515], [-0.967, -7.314, 5.515], [-3.561, -2.82, 5.515], [-3.561, -11.807, 5.515], [1.628, -11.807, 5.515], [-5.189, -5.992, 6.701], [-7.784, -1.498, 6.701], [-0.0, -5.992, 6.701], [-2.595, -1.498, 6.701], [-2.595, -10.486, 6.701], [-7.784, -10.486, 6.701], [-2.595, -7.49, 6.701], [-5.189, -2.996, 6.701], [-7.784, -7.49, 6.701], [-0.0, -2.996, 6.701], [-0.0, -11.984, 6.701], [-5.189, -11.984, 6.701], [-5.189, -8.988, 8.281], [-7.784, -4.494, 8.281], [-0.0, -8.988, 8.281], [-2.594, -4.494, 8.281], [-5.189, 0.0, 8.281], [0.0, 0.0, 8.281], [-3.151, -8.988, 8.281], [-5.746, -4.494, 8.281], [-8.34, -8.988, 8.281], [-0.557, -4.494, 8.281], [-3.151, 0.0, 8.281], [-8.34, 0.0, 8.281], [-3.613, -6.259, 8.281], [-6.208, -1.765, 8.281], [-8.802, -6.259, 8.281], [-1.019, -1.765, 8.281], [-1.019, -10.752, 8.281], [-6.208, -10.752, 8.281], [-6.208, -7.223, 8.281], [-8.802, -2.729, 8.281], [-1.019, -7.223, 8.281], [-3.613, -2.729, 8.281], [-3.613, -11.716, 8.281], [1.576, -11.716, 8.281], [-5.205, -5.979, 9.738], [-7.793, -1.506, 9.719], [0.007, -5.987, 9.737], [-2.6, -1.494, 9.706], [-2.588, -10.492, 9.721], [-7.774, -10.498, 9.733], [-2.597, -7.473, 9.701], [-5.199, -3.004, 9.724], [-7.787, -7.503, 9.732], [-0.006, -3.009, 9.744], [0.001, -11.967, 9.725], [-5.179, -11.987, 9.73], [-5.189, -9.0, 11.18], [-7.806, -4.505, 11.257], [0.018, -8.985, 11.211], [-2.602, -4.488, 11.243], [-5.196, -0.001, 11.233], [0.008, -0.01, 11.204], [-3.157, -8.972, 11.125], [-5.784, -4.476, 11.253], [-8.336, -9.056, 11.226], [-0.577, -4.508, 11.269], [-3.169, 0.06, 11.162], [-8.34, 0.015, 11.188], [-3.641, -6.208, 11.178], [-6.22, -1.773, 11.148], [-8.776, -6.291, 11.237], [-1.029, -1.766, 11.171], [-1.009, -10.729, 11.209], [-6.169, -10.781, 11.211], [-6.206, -7.232, 11.187], [-8.822, -2.763, 11.228], [-1.011, -7.221, 11.148], [-3.609, -2.735, 11.18], [-3.577, -11.706, 11.216], [1.595, -11.727, 11.206], [-5.203, -5.979, 12.677], [-7.783, -1.485, 12.58], [0.016, -6.07, 12.641], [-2.605, -1.405, 12.54], [-2.59, -10.374, 12.625], [-7.705, -10.593, 12.65], [-2.634, -7.463, 12.55], [-5.157, -2.936, 12.614], [-7.71, -7.597, 12.626], [-0.044, -2.974, 12.69], [0.036, -11.962, 12.65], [-5.107, -12.024, 12.654], [-0.433, -12.125, 15.491], [-2.95, -13.928, 14.077], [-0.581, -8.682, 14.046], [-4.967, -8.707, 13.962], [-8.127, -13.706, 14.078], [-2.645, -2.784, 14.878], [-3.098, -6.145, 14.954], [-7.858, -9.256, 15.273], [-7.836, -5.789, 14.696], [-3.321, -11.11, 15.305], [-5.857, -16.235, 14.964], [-3.827, -8.216, 16.935], [-6.268, -11.742, 15.274], [0.892, -14.22, 16.945], [-5.3, -4.284, 15.119], [-6.604, -7.364, 17.155], [0.03, -9.599, 16.776], [-0.357, -4.634, 15.112], [1.716, -12.323, 19.369], [-1.167, -15.319, 19.369], [0.851, -7.829, 19.369], [-2.032, -10.825, 19.369], [-4.914, -13.821, 19.369], [-0.014, -3.336, 19.369], [-2.896, -6.332, 19.369], [-5.779, -9.327, 19.369], [-6.644, -4.834, 19.369], [-0.494, -12.822, 20.88], [-3.377, -15.818, 20.88], [-1.359, -8.329, 20.88], [-4.242, -11.325, 20.88], [-7.125, -14.32, 20.88], [-2.224, -3.835, 20.88], [-5.107, -6.831, 20.88], [-7.989, -9.827, 20.88], [-8.854, -5.333, 20.88], [-2.704, -13.322, 23.151], [-5.587, -16.318, 23.151], [-3.569, -8.828, 23.151], [-6.452, -11.824, 23.151], [1.043, -14.82, 23.151], [-4.434, -4.334, 23.151], [-7.317, -7.33, 23.151], [0.178, -10.326, 23.151], [-0.686, -5.832, 23.151], [1.716, -12.323, 24.661], [-1.167, -15.319, 24.661], [0.851, -7.829, 24.661], [-2.032, -10.825, 24.661], [-4.914, -13.821, 24.661], [-0.014, -3.336, 24.661], [-2.896, -6.332, 24.661], [-5.779, -9.327, 24.661], [-6.644, -4.834, 24.661]]}, "structure_relaxed_by_DFT": {"cell_angstrom": [[-10.378, 0.0, 0.0], [2.594, -13.481, 0.0], [0.0, 0.0, 30.161]], "elements": ["Ta", "Ta", "Ta", "Ta", "Ta", "Ta", "N", "N", "N", "N", "N", "N", "N", "N", "N", "N", "N", "N", "N", "N", "N", "N", "N", "N", "Ta", "Ta", "Ta", "Ta", "Ta", "Ta", "Ta", "Ta", "Ta", "Ta", "Ta", "Ta", "Ta", "Ta", "Ta", "Ta", "Ta", "Ta", "N", "N", "N", "N", "N", "N", "N", "N", "N", "N", "N", "N", "N", "N", "N", "N", "N", "N", "Ta", "Ta", "Ta", "Ta", "Ta", "Ta", "Ta", "Ta", "Ta", "Ta", "Ta", "Ta", "Ta", "Ta", "Ta", "Ta", "Ta", "Ta", "N", "N", "N", "N", "N", "N", "N", "N", "N", "N", "N", "N", "N", "N", "N", "N", "N", "N", "Ta", "Ta", "Ta", "Ta", "Ta", "Ta", "Ta", "Ta", "Ta", "Ta", "Ta", "Ta", "Sb", "Sb", "Sb", "Sb", "Sb", "Sb", "Sb", "Sb", "Sb", "Sb", "Sb", "Sb", "Sb", "Sb", "Sb", "Sb", "Sb", "Sb", "Sb", "Sb", "Sb", "Sb", "Sb", "Sb", "Sb", "Sb", "Sb", "Sb", "Sb", "Sb", "Sb", "Sb", "Sb", "Sb", "Sb", "Sb", "Sb", "Sb", "Sb", "Sb", "Sb", "Sb", "Sb", "Sb", "Sb", "Sb", "Sb", "Sb", "Sb", "Sb", "Sb", "Sb", "Sb", "Sb"], "positions_angstrom": [[-5.189, -8.988, 5.5], [-7.784, -4.494, 5.5], [-0.0, -8.988, 5.5], [-2.595, -4.494, 5.5], [-5.189, -0.0, 5.5], [-0.0, -0.0, 5.5], [-3.256, -8.988, 5.515], [-5.851, -4.494, 5.515], [-8.445, -8.988, 5.515], [-0.662, -4.494, 5.515], [-3.256, -0.0, 5.515], [-8.445, -0.0, 5.515], [-3.562, -6.168, 5.515], [-6.156, -1.674, 5.515], [-8.75, -6.168, 5.515], [-0.967, -1.674, 5.515], [-0.967, -10.662, 5.515], [-6.156, -10.662, 5.515], [-6.156, -7.314, 5.515], [-8.75, -2.82, 5.515], [-0.967, -7.314, 5.515], [-3.561, -2.82, 5.515], [-3.561, -11.807, 5.515], [1.628, -11.807, 5.515], [-5.189, -5.992, 6.701], [-7.784, -1.498, 6.701], [-0.0, -5.992, 6.701], [-2.595, -1.498, 6.701], [-2.595, -10.486, 6.701], [-7.784, -10.486, 6.701], [-2.595, -7.49, 6.701], [-5.189, -2.996, 6.701], [-7.784, -7.49, 6.701], [-0.0, -2.996, 6.701], [-0.0, -11.984, 6.701], [-5.189, -11.984, 6.701], [-5.189, -8.988, 8.281], [-7.784, -4.494, 8.281], [0.0, -8.988, 8.281], [-2.594, -4.494, 8.281], [-5.189, 0.0, 8.281], [0.0, 0.0, 8.281], [-3.151, -8.988, 8.281], [-5.746, -4.494, 8.281], [-8.34, -8.988, 8.281], [-0.557, -4.494, 8.281], [-3.151, 0.0, 8.281], [-8.34, 0.0, 8.281], [-3.613, -6.259, 8.281], [-6.208, -1.765, 8.281], [-8.802, -6.259, 8.281], [-1.019, -1.765, 8.281], [-1.019, -10.752, 8.281], [-6.208, -10.752, 8.281], [-6.208, -7.223, 8.281], [-8.802, -2.729, 8.281], [-1.019, -7.223, 8.281], [-3.613, -2.729, 8.281], [-3.613, -11.716, 8.281], [1.576, -11.716, 8.281], [-5.198, -5.984, 9.714], [-7.789, -1.504, 9.7], [0.012, -5.993, 9.71], [-2.596, -1.496, 9.69], [-2.595, -10.493, 9.696], [-7.782, -10.496, 9.707], [-2.595, -7.482, 9.685], [-5.191, -2.999, 9.705], [-7.783, -7.497, 9.705], [-0.002, -3.011, 9.716], [-0.007, -11.975, 9.699], [-5.184, -11.987, 9.703], [-5.202, -9.004, 11.142], [-7.792, -4.504, 11.227], [0.004, -9.002, 11.14], [-2.592, -4.496, 11.201], [-5.188, 0.004, 11.184], [0.002, -0.002, 11.151], [-3.172, -8.984, 11.129], [-5.765, -4.49, 11.206], [-8.333, -9.039, 11.195], [-0.561, -4.505, 11.205], [-3.159, 0.032, 11.156], [-8.34, 0.002, 11.165], [-3.62, -6.228, 11.147], [-6.208, -1.762, 11.136], [-8.782, -6.285, 11.187], [-1.013, -1.763, 11.135], [-1.028, -10.746, 11.167], [-6.206, -10.78, 11.186], [-6.197, -7.231, 11.17], [-8.811, -2.755, 11.191], [-0.997, -7.234, 11.127], [-3.605, -2.735, 11.155], [-3.615, -11.717, 11.192], [1.567, -11.725, 11.166], [-5.171, -5.97, 12.64], [-7.77, -1.492, 12.566], [0.016, -6.025, 12.601], [-2.588, -1.454, 12.542], [-2.61, -10.425, 12.597], [-7.763, -10.578, 12.613], [-2.592, -7.463, 12.528], [-5.155, -2.968, 12.58], [-7.728, -7.559, 12.586], [-0.032, -2.974, 12.616], [0.002, -11.966, 12.618], [-5.179, -12.018, 12.617], [-0.362, -12.019, 15.5], [-2.837, -13.93, 14.03], [-0.523, -8.822, 13.924], [-4.912, -8.76, 13.93], [-8.018, -13.68, 13.961], [-2.704, -2.67, 14.994], [-3.108, -6.184, 14.948], [-7.798, -9.045, 15.236], [-7.808, -5.666, 14.568], [-3.325, -11.216, 15.287], [-5.939, -16.208, 14.972], [-3.854, -8.101, 16.971], [-6.352, -11.597, 15.268], [0.91, -14.083, 16.945], [-5.213, -4.221, 15.171], [-6.6, -7.164, 17.19], [0.095, -9.489, 16.709], [-0.48, -4.598, 15.112], [1.75, -12.216, 19.288], [-1.133, -15.212, 19.288], [0.885, -7.722, 19.288], [-1.998, -10.718, 19.288], [-4.881, -13.714, 19.288], [0.02, -3.229, 19.288], [-2.863, -6.224, 19.288], [-5.746, -9.22, 19.288], [-6.61, -4.726, 19.288], [-0.46, -12.716, 20.798], [-3.343, -15.711, 20.798], [-1.325, -8.222, 20.798], [-4.208, -11.218, 20.798], [-7.091, -14.213, 20.798], [-2.19, -3.728, 20.798], [-5.073, -6.724, 20.798], [-7.956, -9.72, 20.798], [-8.82, -5.226, 20.798], [-2.67, -13.215, 23.069], [-5.553, -16.211, 23.069], [-3.535, -8.721, 23.069], [-6.418, -11.717, 23.069], [1.077, -14.713, 23.069], [-4.4, -4.227, 23.069], [-7.283, -7.223, 23.069], [0.212, -10.219, 23.069], [-0.653, -5.725, 23.069], [1.75, -12.216, 24.579], [-1.133, -15.212, 24.579], [0.885, -7.722, 24.579], [-1.998, -10.718, 24.579], [-4.881, -13.714, 24.579], [0.02, -3.229, 24.579], [-2.863, -6.224, 24.579], [-5.746, -9.22, 24.579], [-6.61, -4.726, 24.579]]}, "work_of_adhesion_is_capped": "The calculated work to part is larger than the metal's own work of cohesion, so the work of adhesion is the latter. The work to part is the interface's, and a margin of under about 0.1 J/m² doesn't settle which would break first.", "notes_on_the_results": {"warnings": ["The first layer's atoms have moved sideways against one another by 1.3 Å in rms, so that layer has turned or rearranged under the rest of the film, and the results are for that structure. In PET-MAD this placing takes 3.11 J/m² to part, against a median of 3.02 for all 16.", "Relaxed from where they part, the two sides would give 3.42 J/m². The work to part is less, since a side lies lower when it's relaxed as it was first made.", "In every placing that PET-MAD tried, some atom left its layer, so this interface is not abrupt."]}, "run_times": ["search of a film's placings with PET-MAD (162 atoms): 273 s on 16 vCPUs (AMD EPYC).", "r²SCAN+rVV10 relaxation of a slab, 6 runs (54 to 162 atoms): 25 to 1,138 s each on 16 vCPUs (AMD EPYC)."]}